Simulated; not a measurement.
{"fragment": "WF3", "formula": "WF3", "face": "W(110)", "about": "Part of a network of reactions for the thermal atomic layer deposition of W on itself. The slab was cut from the crystal at rev-vdW-DF2's lattice (a = 3.172 Å), and is 6.7 Å thick, with its lowest 50% of atoms held. In rev-vdW-DF2's tests of this slab with Cl, CO and an adatom, a finer k-mesh than the energies' moved an energy of adsorption by up to 0.04 eV (2.1%), a wider cell (where the site was the same) by 0.010 eV (0.5%), and more held layers by 0.02 eV (0.8%), where the percentages are of those energies' mean size.", "method": "Plane-wave PAW DFT. rev-vdW-DF2 made the structures and vibrations, from starts that learned potentials proposed, and r²SCAN+rVV10, optB88-vdW and RPBE are single points on those structures. optB88-vdW is close kin to rev-vdW-DF2, so their agreement shows little, and RPBE has no dispersion, so it binds large fragments too weakly. A star marks what is adsorbed. Each fragment is alone in its cell on a clean face, where a film that grows is crowded and rough. Energies are electronic, with no zero-point energy unless they say so. The slab is W64, with its lowest 32 atoms held, in a cell of 1.14 nm² by 25 Å, with a dipole correction. Its k-mesh is 3×3 for structures and 3×3 for energies, which are extrapolated from a Gaussian smearing of 0.2 eV. Each energy had a search for lower electronic states. rev-vdW-DF2's also tested for a magnet, and the other methods have spin only where it found one. Free molecules and solids were relaxed in rev-vdW-DF2 too, in cells and meshes of their own, and each method has one cutoff for them and the slab. Atoms count as bonded within 1.22 times the sum of their covalent radii plus 0.1 Å, and hollows of different stacking aren't told apart. Wavenumbers are with the slab held still, so by the reduced mass the stretch of a bond to one of its atoms is too low, by up to about half where that atom is much the lighter.", "search": "The learned potential PET-MAD relaxed 112 starts, which were made by docking it at random sites. It then tried 64 changes to the lowest. Another learned potential relaxed 144 more starts. DFT relaxed 2 of the proposed structures.", "known_errors": ["Against 9 binding energies of H, O and small molecules on Ru, Rh and Ir, derived from measurements, the mean absolute error was 0.33 eV (29% of the mean size) in rev-vdW-DF2, 0.49 (43%) in r²SCAN+rVV10, 0.33 (29%) in optB88-vdW and 0.29 (25%) in RPBE. In rev-vdW-DF2, all of them were too strong. RPBE's error is mostly that of NH₃ and two alkanes, which it binds too weakly or not at all. In rev-vdW-DF2, 7 differences between them of over 0.2 eV (0.61 on average) were 25% off, and 100% had the right sign. So rev-vdW-DF2 missed our pass mark (0.2 eV and 25%, with differences under 50% off and 85% right in sign). Trends between faces are barely tested. No measured case had a halogen, a precursor or a large ligand, or was on Mo or a compound.", "In all 26 whole reactions that were checked against tabulated enthalpies (of metal halides, carbonyls and RuO₄), all four methods put the way from the gaseous precursor to the film too far uphill, by a mean 1.6 to 1.9 eV a molecule (47% to 57% of the mean size). Their spread doesn't show this error, and how it's shared among the steps is unknown.", "A random 75 early fragments were searched again, about three times as hard and from another seed. In rev-vdW-DF2 that found a state over 0.1 eV lower (3% of a mean formation energy) in 6 of them, by at most 0.8 eV. The larger ones among them had had about 50 to 65 starts on PET-MAD, where later ones have 112."], "first_starts_that_became_something_else_on_PET-MAD": {"WF2* + F*": 17}, "adsorption_energy_eV": {"reaction": "WF3(g) → WF3*", "unpaired_electrons_in_the_gas": 3, "rev-vdW-DF2": -5.45, "r²SCAN+rVV10": -5.61, "optB88-vdW": -5.38, "RPBE": -4.23, "range": "1.38 eV, 27% of their mean size (0.23 eV without RPBE)", "signs": "agree"}, "formation_energy_eV": {"reaction": "W(solid) + 3 HF(g) → WF3* + 1.5 H2(g)", "rev-vdW-DF2": -3.1, "r²SCAN+rVV10": -3.5, "optB88-vdW": -3.4, "RPBE": -2.41, "range": "1.09 eV, 35% of their mean size (0.40 eV without RPBE)", "signs": "agree"}, "desorption": {"about": "Whole, by detailed balance with an ideal gas, assuming that every collision sticks with no barrier, on 15 sites a nm². It may react sooner. The adsorbate's atoms vibrate harmonically on a rigid slab, with imaginary modes and those under 50 cm⁻¹ raised to that, which understates the entropy of what is loosely bound.", "°C": [200, 300, 400], "rev-vdW-DF2_zero_point_change_on_adsorbing_eV": 0.04, "free_energy_of_adsorption_at_10_Pa_eV": {"rev-vdW-DF2": [-4.0, -3.71, -3.43], "r²SCAN+rVV10": [-4.16, -3.88, -3.59], "optB88-vdW": [-3.94, -3.65, -3.36], "RPBE": [-2.78, -2.49, -2.21]}, "log10_rate_constant_per_s": {"rev-vdW-DF2": [-38.9, -29.0, -22.0], "r²SCAN+rVV10": [-40.6, -30.4, -23.2], "optB88-vdW": [-38.2, -28.4, -21.5], "RPBE": [-25.9, -18.2, -12.9], "range": [14.7, 12.2, 10.3], "range_without_RPBE": [2.4, 2.0, 1.7]}}, "in_rev-vdW-DF2": {"bonded": "W to 4 W; F to 1 W (×2)", "bonds_to_the_slab_Å": {"W1–W(s)": [2.59, 2.59, 2.9, 2.9], "F2–W(s)": [2.15], "F3–W(s)": [2.15]}, "own_bonds_Å": {"W1–F2": 2.02, "W1–F3": 2.02, "W1–F4": 1.91}, "bader_charge_e": -0.79, "bader_charges_e": {"W1": 1.21, "F2": -0.68, "F3": -0.68, "F4": -0.64}, "work_function_eV": {"clean": 5.02, "with_it": 5.67}, "d_band_centre_of_the_bonded_atoms_when_clean_eV": 0.0, "largest_move_of_a_slab_atom_Å": 0.13, "wavenumbers_cm-1": "41 86 130 155 160 163 195 325 332 462 464 599", "poses_and_their_eV_above_it_on_the_structures_mesh": [["W to 4 W; F to 1 W (×2)", 0.0], ["W to 4 W; F to 1 W (×2)", 0.77]], "structure_Å": "W1 0.00 0.00 1.99; F2 1.64 -1.16 2.26; F3 -1.64 1.16 2.26; F4 -0.01 -0.01 3.91; W(s) -0.95 -1.34 0.00; W(s) -1.81 1.28 0.12; W(s) 1.81 -1.28 0.12; W(s) 0.95 1.35 0.00"}, "run_times": ["a search for a fragment's poses with the learned potential PET-MAD (68 atoms): 320 s on 16 vCPUs (AMD EPYC).", "relaxations with a learned potential, and not DFT (68 atoms): 24 s on one shared H100.", "rev-vdW-DF2 relaxation of a slab, 3 runs (64 to 68 atoms): 78 to 584 s each on 16 vCPUs (Intel Xeon).", "rev-vdW-DF2 single point on a slab, with a search for lower electronic states, 3 runs (64 to 68 atoms): 122 to 322 s each on 16 vCPUs (AMD EPYC, Intel Xeon).", "r²SCAN+rVV10 single point on a slab, with a search for lower electronic states, 2 runs (64 to 68 atoms): 151 to 326 s each on 16 vCPUs (AMD EPYC, Intel Xeon).", "optB88-vdW single point on a slab, with a search for lower electronic states, 2 runs (64 to 68 atoms): 45 to 55 s each on 16 vCPUs (AMD EPYC).", "RPBE single point on a slab, with a search for lower electronic states, 2 runs (64 to 68 atoms): 29 to 68 s each on 16 vCPUs (AMD EPYC, Intel Xeon).", "rev-vdW-DF2 force constants of an adsorbate by finite differences in the DFT code (68 atoms): 1,615 s on 16 vCPUs (Intel Xeon)."]}